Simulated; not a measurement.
{"formula": "MgTa2O6", "space_group": "Pmn2_1", "property": "lattice thermal conductivity", "of": {"temperature_K": 300}, "method": {"name": "the phonons' Boltzmann equation with three-phonon, four-phonon and isotope scattering, and wave-like tunnelling between branches, on forces from r²SCAN", "program": "The DFT code, phono3py 4.13 and FourPhonon 1.3, with our own scripts for the force constants", "known_error": "In our test of r²SCAN near 300 K on 44 crystals that are bonded in three dimensions, it lay typically 13% above single crystals' measured values and 50% above polycrystals', and one in ten was off by a factor of 2."}, "notes": ["The crystal is taken as perfectly ordered, and any mixing of its elements on one kind of site, as in a solid solution, would usually lower the conductivity, and greatly if their masses differ widely.", "The conductivity is a mean over directions, for the perfect lattice as it is at 0 K, whether or not that survives to this temperature.", "The force constants were fitted to the forces in 78 randomly displaced supercells, with Born charges found by perturbation theory with r²SCAN.", "The strongest bonds set the cubic forces' share, which says little of a loosely held atom.", "The carriers' medians are weighted by the heat that each mode carries, and that of the free path needn't be the product of the other two. These medians follow whichever modes still carry the heat, so more scattering can raise them.", "Branches are counted from the lowest at each wavevector.", "The phonons' mesh has 405 wavevectors, and a listed mode's share of the heat is that of all its equivalent wavevectors together. The modes nearest Γ also stand for the longer waves that the mesh misses, so their shares, and those of the lowest frequencies, depend on the mesh.", "Tunnelling between branches is in the conductivity, and is left out of the shares of the heat and of the medians.", "Wavevectors q are in the reciprocal axes of the conventional cell.", "The values leave out spin–orbit coupling.", "The remaining notes are on the crystal's structure and ground state.", "In a wide-gap oxide of Ti, V, Nb, Ta, Mo or W, the gap in r²SCAN is typically 0 to 15% below the measured edge of absorption, by our tests."], "values": {"conductivity_W_per_m_K": 5.3, "conductivity_by_axis_W_per_m_K": {"a": 6.7, "b": 4.6, "c": 4.5}, "isotopically_pure_conductivity_W_per_m_K": 5.3, "conductivity_in_100_nm_grains_W_per_m_K": 4.2, "conductivity_by_axis_within_one_100_nm_grain_W_per_m_K": {"a": 5.3, "b": 3.9, "c": 3.5}, "frequency_below_which_heat_is_carried_in_100_nm_grains_cm-1": {"50%": 85, "90%": 177}, "percent_of_heat_by_the_lowest_three_branches_in_100_nm_grains": 53, "lattice_thermal_diffusivity_mm2_per_s": 2.0, "isochoric_heat_capacity_MJ_per_m3_K": 2.65, "heat_carriers": {"median_free_path_nm": 14, "median_speed_km_per_s": 2.9, "median_lifetime_ps": 4.4, "percent_of_heat_capacity_that_carries_half_the_heat": 2.0}, "frequency_below_which_heat_is_carried_cm-1": {"50%": 78, "90%": 161}, "percent_of_heat_by_frequency_cm-1": {"0 to 50": 24, "50 to 100": 48, "100 to 150": 17, "150 to 200": 4, "200 to 250": 2, "250 to 300": 1, "over 300": 4}, "percent_of_heat_by_branch": {"1": 19, "2": 22, "3": 19, "4": 11, "5": 9, "6": 7, "7 to 54": 12}, "modes_that_carry_the_most_heat": [{"branch": 2, "at": "q = (1/5, 0, 0)", "equivalent_wavevectors": 2, "frequency_cm-1": 28, "speed_km_per_s": 2.9, "lifetime_ps": 100, "percent_of_heat": 4.0}, {"branch": 3, "at": "q = (0, 0, 1/9)", "equivalent_wavevectors": 2, "frequency_cm-1": 39, "speed_km_per_s": 5.2, "lifetime_ps": 29, "percent_of_heat": 2.8}, {"branch": 4, "at": "q = (1/5, 1/9, 1/9)", "equivalent_wavevectors": 8, "frequency_cm-1": 77, "speed_km_per_s": 5.4, "lifetime_ps": 7.0, "percent_of_heat": 2.4}, {"branch": 3, "at": "q = (1/5, 0, 1/9)", "equivalent_wavevectors": 4, "frequency_cm-1": 70, "speed_km_per_s": 6.0, "lifetime_ps": 7.6, "percent_of_heat": 1.9}, {"branch": 3, "at": "q = (1/5, 0, 0)", "equivalent_wavevectors": 2, "frequency_cm-1": 65, "speed_km_per_s": 7.0, "lifetime_ps": 8.4, "percent_of_heat": 1.9}, {"branch": 1, "at": "q = (0, 0, 1/9)", "equivalent_wavevectors": 2, "frequency_cm-1": 22, "speed_km_per_s": 2.8, "lifetime_ps": 65, "percent_of_heat": 1.8}, {"branch": 1, "at": "q = (1/5, 1/9, 1/9)", "equivalent_wavevectors": 8, "frequency_cm-1": 39, "speed_km_per_s": 2.6, "lifetime_ps": 18, "percent_of_heat": 1.5}, {"branch": 2, "at": "q = (1/5, 0, 1/9)", "equivalent_wavevectors": 4, "frequency_cm-1": 41, "speed_km_per_s": 3.5, "lifetime_ps": 18, "percent_of_heat": 1.5}], "heat_capacity_weighted_anharmonic_linewidth_percent_of_frequency": 3.0, "cubic_forces_at_classical_thermal_displacements_percent_of_harmonic": 13, "four_phonon_percent_of_heat_carrying_phonons_scattering": 6, "tunnelling_percent_of_conductivity": 10}, "structure": {"cell": {"a": 7.501, "b": 5.493, "c": 5.149}, "sites": [["Mg", "2a", 0, 0.1768, 0], ["Ta", "4b", 0.2475, 0.7387, 0.0233], ["O", "2a", 0, 0.2713, 0.3865], ["O", "2a", 0, 0.7882, 0.1299], ["O", "4b", 0.1827, 0.4356, 0.8545], ["O", "4b", 0.1919, 0.9777, 0.7609]], "relaxed_in": "r²SCAN", "starting_structure": "a calculated one from the Alexandria database"}, "ground_state": {"method": "r²SCAN", "program": "dft", "energy_above_hull_meV_per_atom": 77, "magnetic_order": "none"}, "notes_on_the_results": {"notes": ["The conductivity would be 6% higher without four-phonon scattering, and 1% lower in the relaxation-time approximation.", "Our own correction for the longest sound waves, which phono3py's mesh samples poorly, gives 11% of the conductivity.", "The grains' walls are taken to scatter every phonon. The conductivity in grains includes 0.55 W/(m K) of tunnelling, which was calculated again with the walls' scattering added to the modes' widths. The values by axis within one grain include tunnelling.", "Tunnelling isn't calculated again for the mean values without four-phonon scattering and with one isotope of each element, but is held at 0.55 W/(m K).", "By the fitted force constants, the lowest optical mode at Γ is 59 cm⁻¹, with 98% of its kinetic energy on Ta; and the lowest mode of the waves that double the cell, at q = (0, 1/2, 0), is 54 cm⁻¹, moving the atoms mostly along a, with 94% of its kinetic energy on Ta. A mode can be low because its atoms are heavy, so these shares needn't show which atom is held most loosely.", "A separate calculation of its harmonic spectrum, by frozen waves, found no imaginary mode at its own wavevectors.", "The remaining notes are on the crystal's structure and ground state.", "The crystal lies 77 meV per atom above another structure of this formula, one built by analogy with a form of CdTa₂O₆, in space group Pbcn.", "Another structure of this formula, a measured one (COD 2002433) in space group P4_2/mnm, lies 71 meV per atom below the crystal."]}, "run_times": {"this_property": ["Drawing of randomly displaced supercells: 3 s on 4 vCPUs (Intel Xeon).", "r²SCAN single point, 64 runs: from 5 s (54 atoms, 2×2×2 k-mesh) to 22 s (90 atoms, 6 k-points) on 16 vCPUs, summing to 13 min.", "r²SCAN single point, 18 runs: from 17 s (54 atoms, 6 k-points) to 22 s (72 atoms, 4 k-points) on 4 vCPUs (AMD EPYC), summing to 5.9 min.", "r²SCAN DFPT permittivity and Born charges with their ground state (18 atoms, 54 k-points, further k-points of its own for the field's response): 21 s on 16 vCPUs (AMD EPYC).", "phono3py and FourPhonon, phonon Boltzmann transport with three-phonon scattering and randomly sampled four-phonon processes, after a fit of force constants to given forces (18 atoms, 405 three-phonon q-points): 3.3 min on 16 vCPUs (AMD EPYC).", "Together these used 4.8 vCPU-hours."]}}